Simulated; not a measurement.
{"formula": "Ti2MoSn", "space_group": "P4/mmm", "property": "Bader charges", "method": {"name": "r²SCAN, with Bader's analysis of the density", "program": "our DFT code", "known_error": "In our tests on over 100 crystals, our DFT code's and VASP's mean charges of an element differed by 0.01 e in the median, and by about 0.3 e at most, in perchlorates, where our DFT code's match a calculation with all the electrons."}, "notes": ["A Bader charge is not an oxidation state: in a salt it's usually smaller, and in an alloy it also counts how the atoms share the space.", "Our own script averages the atoms' charges, and gives any maximum of the density on a bond between two like atoms of a non-metal or metalloid to those atoms.", "Electrons between the atoms, as in an electride, count as an atom's unless the density has a maximum there.", "The values leave out spin–orbit coupling."], "values": {"mean_charges_e": {"Ti": 1.06, "Mo": -1.07, "Sn": -1.05}, "mean_basin_volumes_Å3": {"Ti": 11.3, "Mo": 21.6, "Sn": 24.7}}, "structure": {"cell": {"a": 3.357, "c": 6.122}, "sites": [["Ti", "2g", 0, 0, 0.2269], ["Mo", "1c", 0.5, 0.5, 0], ["Sn", "1d", 0.5, 0.5, 0.5]], "relaxed_in": "r²SCAN", "starting_structure": "a calculated one from the Open Quantum Materials Database"}, "ground_state": {"method": "r²SCAN", "program": "our DFT code", "energy_above_hull_meV_per_atom": 36, "magnetic_order": "none"}, "notes_on_the_results": {"notes": ["The remaining notes are on the crystal's structure and ground state.", "The crystal lies 36 meV per atom above another structure of this formula, one built by analogy with a form of Ti₂NbSn, in space group Cmcm."]}, "run_times": {"this_property": ["Our DFT code, r²SCAN single point with Bader charges (4 atoms, 3,072 k-points): 26 s on 4 vCPUs (AMD EPYC)."]}}